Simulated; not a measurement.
{"material": "amorphous SiO₂/largely crystalline HfO₂ with an oxide layer of 75% Ta and 25% Lu", "family": "dipole layers between amorphous silica and largely crystalline hafnia", "design": {"dopant": "Lu", "codopant": "Ta", "share": 75}, "added_cations_1e14_per_cm2": {"Lu": 1.81, "Ta": 5.44}, "method": "Learned potentials made this structure. NEP89 quenched the two films, and PET-MAD relaxed them, and then, with every mass set to 25 u, melted the middle of the stack at 5000 K, held it at 3200 K for 4.5 ps, cooled it to 1400 K in 9 ps and then to 100 K, and relaxed it. r²SCAN at 500 eV (PAW, Γ point, dipole correction) then relaxed it for up to 12 steps, towards 0.12 eV/Å. Atoms tagged 0 stayed where the potentials put them, and those tagged 2 moved as one body. The undoped stacks' and crystalline oxides' values were calculated beforehand in the DFT code, with the same PAW files. A threshold shift is the vacuum step of a blank, which is the same stack with a layer of HfO₂, less this stack's.", "check_against_measurements": "This method missed its check: for six elements, differences between mean shifts were 0.32 V off, where 0.25 was allowed and predicting no change gives 0.44. That supports a large change's direction, and not its size. The other quantities are unchecked. No measured shift was compared for Lu.", "limits": "There is no silicon channel, gate metal or fixed charge, and the layer was put at the interface by hand. The potentials have no explicit long-range electrostatics. PET-MAD's energies favour large dipoles more than r²SCAN's do, so it probably exaggerates differences between layers. The slab's free faces can set its gap. The melt's height is fixed by an assumed volume for each oxide, which the added thickness mostly repeats.", "note": "This is one small glass. Its step scatters from glass to glass by 0.6 to 1.2 V, depending on the layer, so only the mean of many is a prediction. A state's shares are as the DFT code divides it among the atoms, and another division would give other shares.", "zero_of_the_shifts": "The blank only adds HfO₂ to HfO₂, which should shift nothing, yet its vacuum step lies 0.26 ± 0.05 V from that of the stack with no layer, for an unknown cause. So the zero of these shifts is unsure by about that much, and those from the blank were mostly more negative than the measured ones.", "threshold_shift_of_all_cells_V": {"mean": 0.035, "standard_error": 0.078, "cells": 127, "mean_from_the_stack_with_no_layer": 0.296}, "r2SCAN": {"vacuum_step_hafnia_less_silica_eV": -0.205, "slab_gap_eV": 3.722, "highest_filled_state_shares": {"Si": 0.0, "O": 0.95, "Hf": 0.04, "Ta": 0.01, "Lu": 0.0}, "lowest_empty_state_shares": {"Si": 0.01, "O": 0.34, "Hf": 0.09, "Ta": 0.55, "Lu": 0.01}, "threshold_shift_V": -1.4, "largest_force_left_eV_per_angstrom": 0.109, "dopants": {"Lu": {"effective_coordination_number": 4.31, "oxygen_bond_angstrom": 2.122, "share_of_its_oxygens_on_Si": 0.5, "share_of_its_oxygens_on_Hf": 0.25}, "Ta": {"effective_coordination_number": 5.1, "oxygen_bond_angstrom": 1.955, "share_of_its_oxygens_on_Si": 0.15, "share_of_its_oxygens_on_Hf": 0.63}}, "Si_O_Si_bridges": 43, "oxygens_on_one_Si": 9, "O_O_bonds": 0}, "structure_from_the_learned_potentials": {"cell_angstrom": [10.5, 10.5, 30.0], "elements": "Si Si O O Si O O Si O Si Si Si O O O O Si Si O O O O Si O O O O O Si O Si O O O O O Si O Si O Si O O O O O O O O O Si O Si Si Si Si O Si O O O O O Si Si O O O O O O Si O Hf O Hf O O O O O O O O O Hf O Hf Hf O O O O O O Hf Hf O Hf Hf O O O O O O Hf Hf O Hf Hf Hf O O Hf O Hf O O Hf O Hf O O Hf Hf O Hf O O O O O O Hf O O O O Hf O Hf O O O O Ta O O O O O O Lu O Ta O O Ta Lu O O O Ta Ta O O Ta O O", "tags": "01100001000110100010110101011010010101101011100000010111000111101101010122212111112121121221121211112112222111212221222222221211222111221122111111111111111111111111111111", "positions_angstrom": [[4.136, 7.156, 6.532], [7.191, 9.661, 12.581], [7.776, 3.03, 11.511], [8.192, 3.64, 8.85], [0.783, 10.255, 6.184], [3.46, 0.611, 9.216], [5.888, 6.121, 8.75], [4.246, 6.421, 11.86], [10.328, 5.417, 8.128], [1.398, 2.364, 6.677], [1.23, 7.497, 6.103], [6.375, 7.012, 13.986], [7.79, 9.1, 11.107], [1.045, 3.868, 6.253], [3.405, 2.534, 10.782], [9.166, 0.664, 9.049], [3.33, 0.616, 7.608], [4.938, 7.411, 9.147], [5.668, 6.526, 12.603], [4.761, 0.127, 7.069], [7.612, 2.854, 14.24], [4.748, 5.634, 18.825], [5.347, 4.935, 7.728], [3.112, 0.083, 11.772], [4.253, 4.158, 8.637], [10.468, 9.044, 11.471], [7.31, 9.97, 7.285], [1.816, 4.294, 9.994], [9.24, 8.676, 10.617], [4.71, 5.647, 6.412], [8.788, 3.621, 10.365], [0.608, 2.029, 8.058], [0.932, 1.259, 5.548], [1.189, 0.787, 10.306], [3.703, 7.352, 8.09], [4.146, 4.958, 11.158], [5.804, 9.42, 7.353], [4.186, 1.356, 13.871], [6.755, 4.114, 14.907], [8.168, 1.87, 6.903], [0.033, 1.482, 9.446], [9.794, 10.191, 6.78], [7.942, 0.608, 12.822], [7.336, 8.344, 13.551], [2.966, 6.834, 12.694], [0.265, 6.257, 5.659], [1.03, 7.616, 7.732], [5.348, 8.243, 6.285], [2.071, 10.156, 7.202], [5.714, 8.797, 8.857], [7.937, 3.423, 7.276], [10.053, 2.636, 10.396], [8.584, 0.428, 7.527], [2.768, 1.077, 10.553], [3.43, 4.011, 10.084], [0.737, 5.036, 11.015], [6.418, 3.913, 7.1], [10.377, 4.962, 6.566], [2.784, 7.264, 5.675], [4.359, 7.489, 10.62], [0.977, 6.575, 10.35], [9.584, 4.991, 10.732], [9.861, 2.574, 13.015], [0.256, 6.779, 8.897], [4.166, 10.488, 13.047], [7.2, 5.614, 14.421], [2.973, 2.084, 6.979], [9.421, 7.744, 9.33], [0.846, 8.879, 5.332], [0.954, 4.705, 12.558], [8.918, 4.305, 6.322], [8.303, 2.224, 12.871], [3.525, 0.382, 24.604], [10.145, 7.379, 23.14], [6.011, 2.13, 22.84], [8.577, 5.644, 20.436], [6.009, 5.629, 22.847], [0.774, 8.173, 14.351], [10.212, 0.482, 17.742], [7.261, 3.916, 20.202], [1.245, 1.829, 19.177], [7.33, 7.169, 20.64], [0.76, 9.128, 22.848], [1.713, 9.283, 19.174], [0.758, 5.63, 22.853], [0.679, 7.456, 19.448], [10.029, 3.945, 20.812], [2.232, 2.13, 24.232], [6.11, 4.079, 18.381], [8.774, 3.878, 24.608], [8.735, 2.135, 22.644], [6.868, 9.002, 18.351], [5.207, 3.764, 14.746], [3.488, 2.137, 22.648], [5.053, 0.821, 21.03], [10.145, 3.88, 23.137], [3.305, 2.002, 20.472], [0.084, 2.149, 15.383], [9.089, 1.431, 16.389], [6.782, 1.985, 20.764], [6.01, 9.129, 22.845], [2.238, 3.972, 20.045], [8.112, 0.613, 20.332], [3.486, 9.128, 22.651], [3.523, 3.879, 24.606], [8.732, 5.628, 22.652], [2.231, 5.628, 24.237], [3.163, 9.169, 20.599], [2.826, 6.198, 16.025], [5.967, 7.423, 19.337], [2.231, 9.128, 24.235], [8.548, 9.999, 18.764], [8.774, 0.382, 24.598], [8.772, 7.379, 24.61], [7.48, 9.128, 24.233], [2.145, 7.4, 20.948], [10.148, 0.38, 23.131], [6.333, 3.878, 24.658], [3.482, 5.628, 22.65], [7.482, 2.13, 24.228], [3.522, 7.378, 24.605], [4.898, 0.38, 23.134], [6.335, 0.381, 24.658], [1.082, 3.878, 24.664], [8.997, 5.309, 17.008], [7.48, 5.628, 24.235], [4.565, 9.471, 16.787], [3.384, 5.645, 20.579], [1.085, 0.38, 24.658], [1.082, 7.381, 24.668], [6.332, 7.38, 24.66], [2.335, 6.352, 18.779], [4.273, 3.742, 17.2], [2.384, 0.43, 21.144], [4.894, 3.879, 23.133], [8.734, 9.126, 22.65], [4.586, 3.809, 21.021], [9.185, 7.065, 16.286], [0.76, 2.131, 22.845], [4.895, 7.377, 23.134], [7.413, 5.773, 18.426], [10.262, 8.685, 15.919], [4.693, 7.234, 20.977], [10.058, 5.629, 18.804], [2.367, 3.439, 14.77], [4.73, 9.128, 19.341], [3.944, 2.424, 15.455], [9.986, 7.107, 20.976], [10.029, 4.724, 15.293], [5.17, 1.402, 16.471], [5.862, 2.14, 18.969], [9.119, 10.194, 15.445], [9.441, 3.184, 17.919], [1.724, 8.477, 12.602], [5.614, 10.033, 12.476], [0.532, 3.598, 14.245], [2.513, 1.384, 16.441], [3.575, 0.782, 18.708], [2.929, 5.117, 17.44], [3.44, 8.181, 15.553], [3.355, 9.351, 13.822], [7.472, 0.706, 17.503], [5.347, 7.414, 15.109], [5.42, 0.079, 17.914], [0.393, 3.525, 19.146], [9.803, 8.489, 18.395], [7.208, 4.056, 16.519], [1.798, 0.347, 17.817], [1.351, 4.171, 17.501], [1.606, 9.321, 16.633]]}, "structure_after_r2SCAN": {"cell_angstrom": [10.5, 10.5, 30.0], "elements": "Si Si O O Si O O Si O Si Si Si O O O O Si Si O O O O Si O O O O O Si O Si O O O O O Si O Si O Si O O O O O O O O O Si O Si Si Si Si O Si O O O O O Si Si O O O O O O Si O Hf O Hf O O O O O O O O O Hf O Hf Hf O O O O O O Hf Hf O Hf Hf O O O O O O Hf Hf O Hf Hf Hf O O Hf O Hf O O Hf O Hf O O Hf Hf O Hf O O O O O O Hf O O O O Hf O Hf O O O O Ta O O O O O O Lu O Ta O O Ta Lu O O O Ta Ta O O Ta O O", "tags": "01100001000110100010110101011010010101101011100000010111000111101101010122212111112121121221121211112112222111212221222222221211222111221122111111111111111111111111111111", "positions_angstrom": [[4.136, 7.156, 6.532], [7.297, 9.758, 12.534], [7.867, 3.078, 11.538], [8.192, 3.64, 8.85], [0.783, 10.255, 6.184], [3.46, 0.611, 9.216], [5.888, 6.121, 8.75], [4.318, 6.424, 11.877], [10.328, 5.417, 8.128], [1.398, 2.364, 6.677], [1.23, 7.497, 6.103], [6.52, 7.064, 13.926], [7.885, 9.189, 11.064], [1.045, 3.868, 6.253], [3.398, 2.556, 10.771], [9.166, 0.664, 9.049], [3.33, 0.616, 7.608], [4.938, 7.411, 9.147], [5.761, 6.572, 12.566], [4.761, 0.127, 7.069], [7.856, 2.922, 14.262], [5.008, 5.809, 18.719], [5.347, 4.935, 7.728], [3.164, 0.143, 11.775], [4.253, 4.158, 8.637], [10.548, 8.988, 11.498], [7.31, 9.97, 7.285], [1.848, 4.32, 9.94], [9.315, 8.666, 10.641], [4.71, 5.647, 6.412], [8.828, 3.656, 10.352], [0.608, 2.029, 8.058], [0.932, 1.259, 5.548], [1.191, 0.781, 10.309], [3.703, 7.352, 8.09], [4.19, 4.965, 11.161], [5.804, 9.42, 7.353], [4.338, 1.443, 13.81], [6.992, 4.224, 14.847], [8.168, 1.87, 6.903], [0.036, 1.476, 9.442], [9.794, 10.191, 6.78], [8.09, 0.67, 12.812], [7.416, 8.432, 13.481], [3.061, 6.833, 12.739], [0.265, 6.257, 5.659], [1.03, 7.616, 7.732], [5.348, 8.243, 6.285], [2.071, 10.156, 7.202], [5.714, 8.797, 8.857], [7.937, 3.423, 7.276], [10.089, 2.668, 10.351], [8.584, 0.428, 7.527], [2.769, 1.1, 10.546], [3.451, 4.035, 10.087], [0.789, 5.066, 10.971], [6.418, 3.913, 7.1], [10.377, 4.962, 6.566], [2.784, 7.264, 5.675], [4.364, 7.487, 10.621], [1.034, 6.593, 10.313], [9.634, 5.025, 10.703], [10.042, 2.603, 12.958], [0.256, 6.779, 8.897], [4.309, 10.583, 12.98], [7.427, 5.698, 14.283], [2.973, 2.084, 6.979], [9.445, 7.75, 9.337], [0.846, 8.879, 5.332], [1.066, 4.751, 12.496], [8.918, 4.305, 6.322], [8.48, 2.276, 12.868], [3.839, 0.582, 24.494], [10.459, 7.579, 23.03], [6.325, 2.33, 22.73], [8.865, 5.834, 20.356], [6.323, 5.829, 22.738], [1.055, 8.285, 14.395], [10.483, 0.65, 17.667], [7.566, 4.093, 20.13], [1.523, 2.008, 19.09], [7.627, 7.364, 20.548], [1.074, 9.328, 22.738], [1.969, 9.483, 19.121], [1.071, 5.83, 22.744], [0.974, 7.633, 19.352], [10.334, 4.138, 20.726], [2.546, 2.33, 24.122], [6.362, 4.248, 18.326], [9.087, 4.078, 24.499], [9.048, 2.335, 22.535], [7.167, 9.166, 18.27], [5.451, 3.877, 14.634], [3.801, 2.337, 22.538], [5.37, 1.013, 20.923], [10.458, 4.079, 23.027], [3.626, 2.184, 20.376], [0.399, 2.158, 15.28], [9.35, 1.597, 16.314], [7.114, 2.161, 20.674], [6.324, 9.328, 22.735], [2.543, 4.17, 19.894], [8.434, 0.78, 20.234], [3.799, 9.327, 22.542], [3.837, 4.079, 24.497], [9.045, 5.828, 22.542], [2.545, 5.828, 24.127], [3.459, 9.352, 20.507], [3.069, 6.306, 15.944], [6.268, 7.583, 19.242], [2.545, 9.328, 24.126], [8.839, 10.158, 18.675], [9.088, 0.582, 24.489], [9.086, 7.579, 24.5], [7.794, 9.328, 24.123], [2.433, 7.585, 20.854], [10.462, 0.58, 23.022], [6.646, 4.078, 24.548], [3.796, 5.828, 22.54], [7.796, 2.33, 24.119], [3.836, 7.578, 24.495], [5.212, 0.58, 23.024], [6.648, 0.581, 24.548], [1.396, 4.078, 24.554], [9.248, 5.447, 16.948], [7.794, 5.828, 24.125], [4.9, 9.612, 16.655], [3.668, 5.843, 20.48], [1.399, 0.58, 24.548], [1.396, 7.581, 24.558], [6.646, 7.58, 24.551], [2.609, 6.55, 18.671], [4.537, 3.885, 17.117], [2.698, 0.627, 21.043], [5.208, 4.079, 23.023], [9.048, 9.325, 22.54], [4.887, 4.014, 20.893], [9.442, 7.166, 16.17], [1.074, 2.331, 22.735], [5.209, 7.577, 23.024], [7.681, 5.94, 18.36], [10.5, 8.83, 15.94], [4.988, 7.421, 20.863], [10.344, 5.799, 18.713], [2.598, 3.575, 14.677], [5.018, 9.291, 19.229], [4.186, 2.565, 15.382], [10.272, 7.314, 20.863], [10.213, 4.746, 15.232], [5.438, 1.556, 16.368], [6.168, 2.314, 18.881], [9.357, 10.32, 15.426], [9.716, 3.331, 17.83], [1.892, 8.53, 12.598], [5.742, 10.179, 12.343], [0.75, 3.649, 14.196], [2.781, 1.552, 16.382], [3.869, 0.935, 18.612], [3.194, 5.26, 17.376], [3.656, 8.302, 15.528], [3.613, 9.375, 13.749], [7.746, 0.868, 17.438], [5.548, 7.418, 15.113], [5.702, 0.225, 17.813], [0.68, 3.707, 19.054], [10.109, 8.649, 18.229], [7.428, 4.23, 16.454], [2.061, 0.517, 17.764], [1.606, 4.325, 17.388], [1.897, 9.48, 16.591]]}, "run_times": ["melt and quench of 2 cells with the learned potential PET-MAD, 64 runs (170 atoms): 3,289 to 6,056 s each on 4 vCPUs (AMD EPYC, Intel Xeon).", "r²SCAN relaxation, 127 runs (170 atoms): 133 to 1,243 s each on 16 vCPUs (AMD EPYC, Intel Xeon).", "HSE06 single point, 4 runs (170 atoms): 658 to 1,104 s each on 16 vCPUs (AMD EPYC, Intel Xeon)."]}